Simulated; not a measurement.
{"material": "amorphous Al₅₁Si₄₉ oxynitride with 37% N", "nominal_atomic_percent": {"Al": 20.63, "N": 22.04, "O": 37.52, "Si": 19.82}, "how_its_cells_were_made": "The learned potential PET-MAD-S 1.6 cooled 6 melts of about 99 atoms (starting temperature 3600 to 4400 K) at 79 to 96 K/ps, with its pressure corrected to DFT's, to 45% of their starting temperature, and then to 300 K in a few ps. VASP, in r²SCAN+rVV10 without spin, then relaxed each glass's atoms and volume at 0 K. Springs kept the hot anions from pairing. So fast a quench leaves more disorder than a real glass has, and the composition may really crystallise or unmix.", "cell": "Number 5 of 6. One cell's values scatter about the glass's.", "atoms_in_the_cell": {"Al": 20, "N": 22, "O": 37, "Si": 20}, "structure": {"method": "A learned potential's quench, last relaxed in r²SCAN+rVV10 by our DFT code.", "cubic_cell_side_angstrom": 10.327, "positions_angstrom": {"Al": [[1.39, 3.92, 6.82], [4.21, 3.19, 4.88], [4.49, 8.33, 4.28], [1.36, 2.75, 9.56], [6.33, 2.55, 7.83], [1.65, 1.54, 5.82], [1.68, 7.64, 2.55], [6.12, 5.39, 9.39], [2.67, 2.06, 2.56], [0.04, 6.21, 6.35], [9.37, 8.55, 3.39], [2.61, 6.92, 7.53], [8.99, 2.01, 6.91], [8.45, 1.24, 4.12], [4.3, 9.08, 1.73], [5.52, 8.25, 9.13], [0.24, 5.35, 9.32], [8.39, 3.16, 9.56], [0.69, 4.62, 3.62], [6.8, 1.83, 1.64]], "N": [[6.51, 5.41, 5.75], [3.49, 9.72, 0.21], [1.3, 0.82, 9.3], [7.08, 4.18, 8.47], [4.08, 1.8, 3.66], [9.49, 6.85, 9.66], [0.74, 9.93, 6.45], [4.77, 2.13, 8.7], [3.0, 0.77, 7.06], [6.38, 6.86, 8.16], [2.73, 3.09, 5.9], [1.05, 8.91, 3.8], [3.3, 8.98, 5.52], [8.81, 6.06, 7.23], [1.51, 7.88, 0.7], [1.65, 0.64, 1.86], [8.62, 0.61, 5.82], [4.52, 4.79, 3.97], [10.1, 3.61, 9.35], [3.59, 7.04, 9.37], [2.87, 2.36, 0.53], [6.83, 1.4, 3.39]], "O": [[6.13, 6.72, 3.13], [7.67, 8.33, 1.85], [8.11, 3.04, 1.13], [5.49, 2.7, 0.97], [1.23, 5.6, 7.7], [5.38, 0.3, 5.57], [4.88, 9.29, 7.88], [3.46, 7.97, 2.82], [0.4, 2.37, 6.8], [5.15, 2.82, 6.42], [8.87, 8.7, 7.61], [6.78, 5.92, 0.6], [2.04, 8.69, 8.38], [0.46, 4.8, 5.37], [2.18, 3.75, 2.98], [9.43, 0.01, 3.09], [9.79, 4.85, 2.43], [4.47, 4.57, 9.76], [8.21, 3.42, 6.24], [9.52, 9.34, 0.41], [10.03, 7.44, 2.21], [4.03, 6.27, 6.79], [9.09, 8.29, 5.09], [1.88, 6.04, 3.38], [1.36, 7.36, 6.11], [1.24, 1.34, 4.17], [1.78, 5.1, 10.22], [7.16, 0.43, 0.69], [7.31, 8.59, 9.55], [7.26, 4.42, 3.25], [2.45, 3.3, 8.27], [9.28, 2.69, 3.55], [7.94, 1.81, 8.39], [5.4, 8.04, 0.8], [3.7, 5.63, 1.54], [5.15, 9.65, 3.18], [5.66, 7.85, 5.48]], "Si": [[1.64, 8.83, 5.4], [2.33, 0.67, 0.33], [3.22, 5.1, 2.97], [4.4, 2.82, 10.16], [6.54, 7.13, 1.61], [6.15, 5.3, 4.05], [8.6, 3.78, 2.57], [5.6, 6.65, 6.55], [9.27, 9.48, 6.24], [0.77, 0.17, 3.16], [7.91, 9.39, 0.51], [10.16, 7.82, 0.56], [3.66, 2.46, 7.38], [1.67, 10.28, 7.91], [3.28, 5.62, 10.3], [7.7, 4.8, 6.88], [4.25, 9.95, 6.55], [2.66, 8.36, 9.92], [5.38, 0.8, 3.97], [8.31, 7.34, 8.38]]}}, "density": {"method": "The volume that VASP's r²SCAN+rVV10 gave after the learned potential's quench.", "known_error": "It was 4% from the measured density (root mean square) in 45 oxide glasses and dense films.", "g_per_cm3": 3.02}, "thermal_conductivity": {"method": "Calculated by the harmonic theory of Allen and Feldman, in r²SCAN+rVV10 without spin, by our plane-wave PAW DFT code. That relaxed the cell's atoms again at its volume, to 0.003 eV/Å, and found its force constants by perturbation theory, at 500 eV and Γ. They were interpolated to 4×4×4 wavevectors, with the long-ranged forces of the Born charges. A mode's diffusivity sums its couplings to the others by the heat flux, and we gave that sum's delta function a Gaussian's standard deviation of 1.7 meV, which is four spacings of the lower half of the modes. The modes have Bose–Einstein statistics, and the structure is frozen at every temperature. Anharmonicity, the long free paths of sound waves, any electrons' heat and a film's interfaces are left out.", "known_error": "It usually reads low, and it failed its check on films. For about 55 bulk oxide glasses at room temperature, it gave a median 0.8 of the measured value, and 0.65 to 1.1 for eight in ten. About a quarter of those were measured as diffusivities, which we multiplied by our own heat capacities. For 19 oxide and nitride films the median was 0.8 too, but that range was 0.5 to 1.6, and it predicted the changes between one laboratory's films no better than assuming none. In–Zn and In–Ga–Zn oxides read 0.45 to 0.75, and no oxide of Hf or Zr could be checked. Other temperatures are nearly unchecked, and the cold values can be much lower still, as Si₃N₄'s was at 100 K.", "cautions": ["Some of these results are doubtful; see the notes after them."], "at_300_k_w_per_m_k": 1.28, "along_x_y_and_z_at_300_k_w_per_m_k": [1.31, 1.19, 1.34], "by_temperature_w_per_m_k": {"100 K": 0.499, "150 K": 0.782, "200 K": 0.998, "250 K": 1.16, "300 K": 1.28, "400 K": 1.44, "500 K": 1.54, "600 K": 1.6}, "notes_on_the_results": {"cautions": ["In this cell, halving or doubling the Gaussian changes the value at 100 K by 10%."]}}, "dielectric_response": {"method": "Perturbation theory in r²SCAN+rVV10 by our DFT code, on a shifted 2×2×2 mesh, with the ions' part from the harmonic modes at Γ. One soft mode can dominate that part in a cell.", "known_error": "These weren't themselves checked against measurements. In 356 oxide cells both constants were a median 2% above those of a method in VASP, whose static constant erred by about 25% against measured oxides. That one was 1.6 to 1.8 times too high for five of nine films with much La or Zr, and only 0.4 to 0.6 of the four highest measured constants, those of Nb₂O₅, SrTa₂O₆, LaLuO₃ and a bismuth borate.", "electronic_dielectric_constant": 3.21, "static_dielectric_constant": 9.17, "mean_born_charges_e": {"Al": 2.78, "N": -2.23, "O": -1.91, "Si": 3.21}}, "run_times": ["r²SCAN+rVV10 relaxation, perturbation theory with a field and Allen–Feldman sums in our DFT code (99 atoms): 363 s on 16 vCPUs (AMD EPYC)."]}